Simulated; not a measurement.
{"formula": "KCu(CO3)2", "space_group": "R-3", "property": "Bader charges", "method": {"name": "r²SCAN, with Bader's analysis of the density", "program": "our DFT code", "known_error": "In our tests on over 100 crystals, our DFT code's and VASP's mean charges of an element differed by 0.01 e in the median, and by about 0.3 e at most, in perchlorates, where our DFT code's match a calculation with all the electrons."}, "notes": ["A Bader charge is not an oxidation state: in a salt it's usually smaller, and in an alloy it also counts how the atoms share the space.", "Our own script averages the atoms' charges, and gives any maximum of the density on a bond between two like atoms of a non-metal or metalloid to those atoms.", "The remaining notes are on the crystal's structure and ground state.", "r²SCAN can choose the wrong magnetic order, or give one to a crystal that really has none."], "caution": "The crystal's structure or ground state is in some doubt; see the notes after the results.", "values": {"mean_charges_e": {"K": 0.89, "Cu": 1.53, "C": 2.37, "O": -1.2}, "mean_basin_volumes_Å3": {"K": 19.6, "Cu": 7.8, "C": 3.2, "O": 14.1}}, "structure": {"cell": {"a": 4.733, "c": 18.477}, "sites": [["K", "3a", 0, 0, 0], ["Cu", "3b", 0, 0, 0.5], ["C", "6c", 0, 0, 0.2262], ["O", "18f", 0.0373, 0.2877, 0.2286]], "relaxed_in": "r²SCAN", "starting_structure": "a calculated one from the Alexandria database"}, "ground_state": {"method": "r²SCAN", "program": "our DFT code", "energy_above_hull_meV_per_atom": 13, "magnetic_order": "ferromagnetic", "kind_of_order_is_decided_in_this_method": false}, "notes_on_the_results": {"notes": ["The remaining notes are on the crystal's structure and ground state.", "The magnetic order is undecided, since the lowest states are too close to rank with confidence.", "Without a U, the gap in r²SCAN of a compound with moments on an open d shell can be several times too narrow."]}, "run_times": {"this_property": ["Our DFT code, r²SCAN single point with Bader charges (10 atoms, 338 k-points, spin-polarised): 81 s on 4 vCPUs (Intel Xeon)."]}}